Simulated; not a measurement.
{"material": "amorphous Al₇₆La₁₆Ti₈ oxide", "nominal_atomic_percent": {"Al": 29.92, "La": 6.3, "O": 60.63, "Ti": 3.15}, "how_its_cells_were_made": "The learned potential PET-MAD-S 1.6 cooled 6 melts of about 100 atoms (starting temperature 2700 to 3400 K) at 58 to 74 K/ps, with its pressure corrected to DFT's, to 45% of their starting temperature, and then to 300 K in a few ps. VASP, in r²SCAN+rVV10 without spin, then relaxed each glass's atoms and volume at 0 K. Springs kept the hot anions from pairing. So fast a quench leaves more disorder than a real glass has, and the composition may really crystallise or unmix.", "cell": "Number 3 of 6. One cell's values scatter about the glass's.", "atoms_in_the_cell": {"Al": 30, "La": 6, "O": 60, "Ti": 3}, "structure": {"method": "A learned potential's quench, last relaxed in r²SCAN+rVV10 by our DFT code.", "cubic_cell_side_angstrom": 10.492, "positions_angstrom": {"Al": [[4.53, 4.36, 8.77], [7.76, 5.69, 1.94], [1.53, 2.05, 6.53], [9.58, 3.58, 6.02], [3.95, 0.12, 6.96], [5.44, 10.0, 4.57], [10.13, 0.31, 5.52], [7.16, 3.29, 7.67], [10.33, 6.89, 1.65], [0.69, 10.11, 2.42], [7.84, 5.55, 5.21], [5.19, 0.61, 1.54], [7.21, 0.04, 6.67], [0.22, 2.37, 1.04], [1.32, 8.24, 6.58], [9.71, 1.75, 8.48], [2.29, 10.03, 4.93], [0.1, 4.67, 3.28], [1.76, 5.06, 7.35], [3.81, 9.24, 9.85], [8.05, 7.99, 10.26], [5.39, 6.57, 0.24], [6.23, 3.03, 0.19], [7.2, 2.21, 5.17], [8.06, 0.58, 0.21], [0.8, 7.37, 9.46], [9.11, 1.88, 3.16], [9.0, 8.2, 7.24], [4.89, 4.31, 5.78], [2.42, 4.95, 0.18]], "La": [[2.8, 7.81, 1.84], [2.57, 2.24, 3.1], [2.74, 1.7, 9.72], [9.35, 4.84, 9.69], [7.88, 9.08, 3.14], [5.82, 7.45, 7.41]], "O": [[9.51, 5.03, 1.67], [2.82, 9.18, 6.52], [5.96, 8.26, 4.65], [9.1, 3.28, 7.76], [7.68, 3.95, 6.0], [7.78, 8.2, 8.53], [0.17, 8.26, 7.9], [1.4, 1.17, 5.01], [5.62, 9.81, 6.79], [5.15, 8.2, 10.06], [6.97, 0.39, 4.88], [9.54, 4.85, 4.72], [0.63, 9.26, 5.32], [6.61, 4.21, 1.46], [2.75, 4.51, 8.87], [9.68, 7.31, 10.32], [4.8, 2.26, 2.24], [4.44, 4.76, 3.78], [7.92, 9.42, 0.78], [3.25, 4.88, 6.2], [7.08, 1.71, 6.96], [1.0, 6.27, 3.11], [8.56, 0.63, 9.08], [1.22, 0.96, 1.38], [0.85, 3.66, 6.6], [0.58, 5.8, 8.48], [3.49, 7.14, 4.07], [5.54, 2.89, 4.9], [1.88, 3.46, 0.97], [9.78, 0.17, 3.49], [0.14, 2.55, 9.77], [8.76, 9.75, 6.36], [5.34, 5.86, 9.04], [0.48, 8.56, 1.74], [2.26, 9.87, 3.2], [1.73, 4.14, 4.06], [7.26, 6.47, 0.34], [4.61, 3.11, 10.02], [1.53, 6.54, 6.13], [3.79, 10.42, 0.74], [8.72, 7.16, 2.49], [5.49, 7.09, 2.14], [3.82, 5.81, 0.73], [9.23, 1.97, 5.16], [5.86, 5.83, 5.7], [5.42, 3.76, 7.4], [7.49, 2.59, 3.41], [3.05, 1.73, 7.24], [6.45, 1.28, 0.49], [2.29, 8.33, 9.79], [3.96, 0.31, 5.06], [8.27, 6.91, 6.27], [7.28, 3.59, 9.41], [0.23, 1.04, 7.23], [0.0, 2.92, 2.79], [3.94, 10.46, 8.69], [9.04, 1.58, 1.31], [5.66, 10.06, 2.81], [7.04, 5.46, 3.59], [1.22, 6.23, 0.48]], "Ti": [[5.34, 6.66, 3.86], [5.81, 3.58, 3.11], [2.39, 5.75, 4.62]]}}, "density": {"method": "The volume that VASP's r²SCAN+rVV10 gave after the learned potential's quench.", "known_error": "It was 4% from the measured density (root mean square) in 45 oxide glasses and dense films.", "g_per_cm3": 3.95}, "thermal_conductivity": {"method": "Calculated by the harmonic theory of Allen and Feldman, in r²SCAN+rVV10 without spin, by our plane-wave PAW DFT code. That relaxed the cell's atoms again at its volume, to 0.003 eV/Å, and found its force constants by perturbation theory, at 500 eV and Γ. They were interpolated to 4×4×4 wavevectors, with the long-ranged forces of the Born charges. A mode's diffusivity sums its couplings to the others by the heat flux, and we gave that sum's delta function a Gaussian's standard deviation of 1.4 meV, which is four spacings of the lower half of the modes. The modes have Bose–Einstein statistics, and the structure is frozen at every temperature. Anharmonicity, the long free paths of sound waves, any electrons' heat and a film's interfaces are left out.", "known_error": "It usually reads low, and it failed its check on films. For about 55 bulk oxide glasses at room temperature, it gave a median 0.8 of the measured value, and 0.65 to 1.1 for eight in ten. About a quarter of those were measured as diffusivities, which we multiplied by our own heat capacities. For 19 oxide and nitride films the median was 0.8 too, but that range was 0.5 to 1.6, and it predicted the changes between one laboratory's films no better than assuming none. In–Zn and In–Ga–Zn oxides read 0.45 to 0.75, and no oxide of Hf or Zr could be checked. Other temperatures are nearly unchecked, and the cold values can be much lower still, as Si₃N₄'s was at 100 K.", "at_300_k_w_per_m_k": 1.17, "along_x_y_and_z_at_300_k_w_per_m_k": [1.19, 1.1, 1.21], "by_temperature_w_per_m_k": {"100 K": 0.446, "150 K": 0.706, "200 K": 0.908, "250 K": 1.06, "300 K": 1.17, "400 K": 1.31, "500 K": 1.39, "600 K": 1.43}}, "dielectric_response": {"method": "Perturbation theory in r²SCAN+rVV10 by our DFT code, on a shifted 2×2×2 mesh, with the ions' part from the harmonic modes at Γ. One soft mode can dominate that part in a cell.", "known_error": "These weren't themselves checked against measurements. In 356 oxide cells both constants were a median 2% above those of a method in VASP, whose static constant erred by about 25% against measured oxides. That one was 1.6 to 1.8 times too high for five of nine films with much La or Zr, and only 0.4 to 0.6 of the four highest measured constants, those of Nb₂O₅, SrTa₂O₆, LaLuO₃ and a bismuth borate.", "electronic_dielectric_constant": 3.29, "static_dielectric_constant": 12.8, "mean_born_charges_e": {"Al": 2.81, "La": 4.02, "O": -2.02, "Ti": 4.29}}, "run_times": ["r²SCAN+rVV10 relaxation, perturbation theory with a field and Allen–Feldman sums in our DFT code (99 atoms): 365 s on 16 vCPUs (AMD EPYC)."]}